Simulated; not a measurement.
{"formula": "SrCo2Ge2", "space_group": "I4/mmm", "property": "surface energy and work function", "of": {"face": "(0 0 1)", "termination": "half a plane of Sr, with Ge at 1.50 Å beneath it as cut"}, "method": {"name": "r²SCAN on a slab", "program": "dft", "known_error": "In our r²SCAN tests on four faces of Fe and Ni, work functions were 0.25 to 1.0 eV too low, and Fe's mean surface energy matched measurement; other magnets' are untested."}, "notes": ["The slab was started in the crystal's magnetic order, and no other was tried at the face.", "The surface stress is rough: in our test on one face of a metal, it went from 0.8 to 1.9 N/m with the mesh and the thickness.", "The moments are sizes, for each element's outermost atoms, however deep those lie. Each is within a sphere whose radius is about 0.4 of its atom's shortest bond, so a change in that bond at the face changes the value by that alone.", "The cut leaves half of one plane on each side, and a face that ends in a whole plane can have very different values.", "The slab is bare and stoichiometric. A learned potential (PET-OMat) chose its cut and starting positions, from which r²SCAN relaxed it. A reconstruction may have been missed, and no other thickness was tried.", "The remaining notes are on the crystal's structure and ground state.", "r²SCAN can give a metal moments that are too large, or that the real one lacks, and can choose the wrong order."], "caution": "The crystal's structure or ground state is in some doubt; see the notes after the results.", "structure": {"cell": {"a": 4.095, "c": 10.686}, "sites": [["Sr", "2a", 0, 0, 0], ["Co", "4d", 0, 0.5, 0.25], ["Ge", "4e", 0, 0, 0.3599]], "relaxed_in": "r²SCAN", "starting_structure": "a calculated one from the Materials Project", "slab": {"atoms": 20, "thickness_A": 10.7, "surface_cell": {"a": 5.81, "b": 5.77, "gamma": 90.0}}}, "values": {"surface_energy_J_per_m2": 1.05, "work_function_eV": 1.64, "tensile_surface_stress_averaged_over_directions_N_per_m": 0.9, "outer_atoms_move_out_from_slab_middle_A": {"Sr": -0.24}, "moment_within_spheres_of_topmost_atoms_μB": {"Co": 1.32}, "their_moment_within_spheres_in_the_crystal_μB": {"Co": 1.34}}, "ground_state": {"method": "r²SCAN", "program": "dft", "energy_above_hull_meV_per_atom": 0, "magnetic_order": "antiferromagnetic"}, "notes_on_the_results": {"notes": ["The cut breaks 23.9 Sr–Co (3.37 Å) and 23.9 Sr–Ge (3.25 to 3.27 Å) bonds per nm², for the two new faces together.", "Another cut of this face gives 1.13 J/m², as the mean of its two sides.", "The remaining notes are on the crystal's structure and ground state.", "In its magnetic order, a distortion strains the crystal by up to 0.3%, which is averaged out in the structure that is given."]}, "run_times": {"this_property": ["The learned potential PET-OMat, first guess at the structure, which DFT may not use (10 atoms): 10 s on 4 vCPUs (AMD EPYC).", "The learned potential PET-OMat, screening and relaxations of candidate slabs, 3 runs (at most 96 atoms): from 49 s (1 face) to 3.6 min (12 faces) on 16 vCPUs, summing to 5.3 min.", "r²SCAN relaxation in a fixed cell, 5 runs (spin-polarised, cell with vacuum): from 29 s (20 atoms, 49 k-points, 4 steps) to 5.6 min (30 atoms, 30 k-points, 8 steps) on 16 vCPUs (AMD EPYC), summing to 14 min.", "r²SCAN single point, 6 runs (spin-polarised): from 48 s (20 atoms, 100 k-points, cell with vacuum) to 4.8 min (30 atoms, 63 k-points, cell with vacuum) on 16 vCPUs, summing to 13 min.", "r²SCAN single point (10 atoms, 1,300 k-points, spin-polarised): 3.9 min on 4 vCPUs (Intel Xeon).", "r²SCAN single point (30 atoms, 63 k-points, spin-polarised, cell with vacuum): 7 s on one H100 GPU.", "Together these used 9.1 vCPU-hours and 7 s of an H100.", "These runs were for 5 cuts of its faces together."]}}